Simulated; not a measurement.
{"material": "amorphous Nb₂Zr₂O₉ on monolayer WSe₂", "family": "amorphous insulators on monolayer channels", "design": {"channel": "WSe2", "host": "Zr", "guest": "Nb", "share": 0.5, "nitrogen": 0}, "what": "band alignment of amorphous Nb₂Zr₂O₉ and monolayer WSe₂, as the mean of 14 stacks", "method": "A stack is periodic, with one perfect trigonal prismatic sheet of 12 formula units between the two faces of a film of the insulator. The film was melted and quenched alone by the learned potential PET-MAD, with every mass set to 25 u, and four hydrogens on each face, which extra anions balance (two H₂O in an oxide). Restraints kept it within 21 Å, the anions apart, and each hydrogen on an anion near its face. That potential, with D3's dispersion, laid the sheet on the film and set the stack's height. Then r²SCAN+rVV10 relaxed its atoms for up to about eight steps at Γ, and r²SCAN at one other k-point lined up the sheet and the film's middle by the potentials at their atoms. The insulator's edges are medians over 6 cells of the glass alone, which PET-MAD quenched and r²SCAN relaxed. They are from PBE0 with 1/ε∞ of exact exchange, in one snapshot of PET-MAD's zero-point and 300 K vibrations. The sheet is cut from the 2H crystal, as r²SCAN+rVV10 relaxes that. Its edges are the free sheet's in HSE06, each moved as spin–orbit coupling moves r²SCAN's. The code is our DFT code, but for the crystal, the spin–orbit shifts and the glass's ε∞, which are VASP's. VASP is version 6.6.1, in our patched build r9 for the channel, and our patched build r10 for the permittivity. Stacks and cells of the glass are tested by their structures, with limits of our own, and those that fail are left out of the means. A stack fails if its film flew apart in the melt, if its film is polarised, if it holds a molecule of N₂, or if it partly crystallised. A cell of the glass fails for either of the last two reasons, and also counts as partly crystallised if neighbouring cations' bond-order vectors q₆ overlap by over 0.5 on average. One with a bond between two anions is also run in r²SCAN on 2×2×2 k-points, and fails unless it has a gap of at least 0.5 eV there. Any that fail several tests are counted under only one. The method's own check against measurements was made without these tests. A film counts as polarised if its ions' formal charges, such as −2 for O, add up to a dipole of over 15 e Å, or if its potential varies by over 1 eV with depth. That potential is r²SCAN's at the atoms, less the bulk glass's, averaged over each of six layers 3 Å deep, and without the part that the two surfaces share in the median of this design's films. In 1 of the 6 cells of the glass that count, the relaxation stopped with a force of over 0.1 eV/Å left. The largest is 0.12 eV/Å. In 6 of the 6 cells of the glass that count, the conduction edge passes over a different number of empty levels in the snapshot than at rest, so its shift with the vibrations is partly a change of level. PET-MAD gives forces in two ways, as the gradient of its energy and by a quicker direct prediction, which needn't agree with it. The glass alone was quenched with the gradient. The stacks, and the glasses in the method's own check against measurements, were quenched with the direct forces. The optical permittivity is from r²SCAN in VASP.", "check_against_measurements": {"summary": "This method failed its check, against 20 barriers for holes by photoemission on MoS₂ and WS₂ of one or more layers. A change of insulator was 1.31 eV off (root mean square), where 0.5 was allowed and predicting no change gives 1.28. The values were 1.0 eV off, and the worst, one each of TiO₂ and ZnO, 2.5 eV. Three changes of channel on silica were 0.95 eV off, against 0.57. Six conduction edges by internal photoemission were from 0.4 eV too low to 1.4 eV too high. These figures are from before hydrogen was tethered to the anions in the melt. The channel's gap, which the barrier for electrons subtracts, is unchecked, as are the density, the permittivity and the bonds.", "properties": {}}, "caveats": ["A stack has a gap if r²SCAN gives it over 0.3 eV at its one k-point. The others are averaged in, and the mean is unsound if they are the majority.", "By our own rule, a cell is partly crystallised if its cations' strongest Bragg peak is over half a perfect crystal's. Glassy ones have 0.15 to 0.4 of it, and some lie between.", "The hybrid's gaps of these glasses can miss those of real films by about 2 eV either way. Silica's is 9.9 eV against a measured 8.9 (Afanas'ev and Stesmans, 2000).", "The quick quench leaves defects in some films, such as molecules of water, or silicon with under four anions."], "caution": "Some of these results are doubtful; see the notes after them.", "percent_of_stacks_with_a_gap": 100.0, "channel_gap_ev": 1.763, "values": {"electron_barrier_ev": 0.16, "hole_barrier_ev": 3.254, "insulator_gap_ev": 5.177, "density_g_cm3": 4.504, "optical_permittivity": 4.308}, "standard_errors_of_sampling": {"electron_barrier_ev": 0.093, "hole_barrier_ev": 0.111, "insulator_gap_ev": 0.083, "density_g_cm3": 0.04, "optical_permittivity": 0.041}, "standard_deviation_between_stacks_ev": 0.317, "with_the_glass_edges_from": {"r2scan": {"electron_barrier_ev": -0.541, "hole_barrier_ev": 2.449}, "hse06": {"electron_barrier_ev": -0.183, "hole_barrier_ev": 3.147}, "dielectric_dependent_pbe0_at_rest": {"electron_barrier_ev": 0.145, "hole_barrier_ev": 3.441}}, "tests_of_the_structures": {"stacks": {"calculated": 16, "passed": 14, "polarised": 2}, "cells_of_the_glass": {"calculated": 6, "passed": 6}}, "estimate_for_four_sheets": {"how": "No such stack was calculated. Four free sheets' edges are placed by the potentials at their outermost sheet's atoms, in the monolayer's line-up. They are from a 6×6 k-mesh, which can widen the gap by about 0.1 eV.", "electron_barrier_ev": 0.276, "hole_barrier_ev": 3.311, "channel_gap_ev": 1.59}, "definitions": "The barrier for holes is the channel's valence edge less the insulator's, and that for electrons is the insulator's conduction edge less the channel's. By our own rule, the glass's valence edge passes over one filled level for every 20 anions, which in oxides usually puts it 0.2 to 0.7 eV under the highest, and with nitrogen can put it further. Its conduction edge passes over up to as many empty levels that are spread over fewer than ten atoms.", "notes_on_the_results": {"caveats": ["The barriers rest on the dipoles of the film's faces, which the potential and the assumed amount of hydrogen set, and the standard errors leave that out. The potential feels no long-range field, and nothing keeps a film unpolarised. So a stack's barriers are for the film's middle, between faces whose own can differ by up to 1 eV in the stacks that count. An insulator that is grown on a sheet may meet it quite differently, and its screening of the sheet's gap isn't included."]}, "run_times": ["r²SCAN and HSE06 on the channel in our DFT code, 2 runs (3 to 12 atoms): 24 to 45 s each on 16 vCPUs (AMD EPYC, Intel Xeon).", "melt and quench of the film with PET-MAD, 16 runs (129 atoms): 1,500 to 3,827 s each on 4 vCPUs (AMD EPYC, Intel Xeon).", "relaxation of the sheet on the film with PET-MAD and D3, 16 runs (165 atoms): 243 to 749 s each on 4 vCPUs (AMD EPYC, Intel Xeon).", "r²SCAN+rVV10 relaxation of the stack in our DFT code, 16 runs (165 atoms): 70 to 288 s each on 16 vCPUs (AMD EPYC, Intel Xeon).", "melt, quench and vibrations of the glass with PET-MAD, on its energy's gradient, 6 runs (104 atoms): 2,337 to 2,603 s each on 4 vCPUs (Intel Xeon).", "r²SCAN relaxation of the glass in our DFT code, 6 runs (104 atoms): 203 to 690 s each on 16 vCPUs (AMD EPYC, Intel Xeon).", "levels of the glass in our DFT code, once with HSE06 and twice with dielectric-dependent PBE0, 6 runs (104 atoms): 228 to 450 s each on 16 vCPUs (AMD EPYC, Intel Xeon)."]}